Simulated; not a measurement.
{"formula": "Sb2Se3", "space_group": "Pnma", "property": "a dopant's or impurity's charge states, levels and formation energy", "of": {"defect": "interstitial K"}, "series": ["Guests between the atoms in Sb2Se3 (Pnma)", "K between the atoms in different crystals"], "results": {"r²SCAN+rVV10": {"method": {"name": "r²SCAN+rVV10 supercell at one k-point, searched from several starting structures in PBEsol, corrected for its size, and set against HSE06's band edges, with the energies of the states that are stable or nearly so from a larger supercell of 120 atoms at four k-points", "program": "VASP 6.6.1 for the supercells and the alignment of the band edges, and our DFT code for the host's permittivities, gap in HSE06 and competing phases, with our own scripts for the search, the relaxations and the size correction", "known_error": "As it's run here, against 10 measured levels of interstitials (all in Si or Ge), this method was 0.08 eV off on average, or 7% of the gap (18% at worst), where guessing mid-gap is 27% off. Any that it didn't find in the gap (2) count as at its edge. That passed our mark. The tests of the method as it's run here weren't blind: the calculation, and our rules for which values count, were refined after results on those cases had been seen, though nothing was fitted to them. Formation energies were checked only for 8 interstitial 3d metals in Si, and were 0.43 eV (16%) from measured ones on average, and mostly too low.", "formation_energies": "They are VASP's, all lowered by 0.03 eV, which is our DFT code's difference from it on single points at a charge of +1, each with its own elements. That is because VASP's PAW files here are lighter."}, "values": {"host_band_gap_in_HSE06_eV": 1.41, "stable_charges": [1], "further_charges_may_be_stable": true, "transition_levels": [], "formation_energy_with_fermi_level_at_valence_band_top_eV": {"+1": 0.42}, "formation_energy_with_fermi_level_in_mid_gap_eV": 1.12, "growth_for_these_energies": {"favours_the_defect": "most", "chemical_potentials_from_elements_at_0_K_eV": {"K": -2.32}, "in_equilibrium_with": ["elemental Sb", "solid K₂Sb₄Se₇ (structure by analogy)"]}}, "bader_charges": {"method": "Bader's partition of r²SCAN+rVV10's density in our DFT code, on VASP's structures and spins, in units of e. They are usually much smaller than formal charges.", "by_the_cell's_charge": {"+1": {"guest": 0.73, "nearest_neighbours": [{"element": "Sb", "count": 3, "mean_charge": 0.94, "in_the_perfect_crystal": 1.01}, {"element": "Se", "count": 6, "mean_charge": -0.72, "in_the_perfect_crystal": -0.67}]}, "−1": {"guest": 0.73, "nearest_neighbours": [{"element": "Sb", "count": 3, "mean_charge": 0.81, "in_the_perfect_crystal": 1.01}, {"element": "Se", "count": 6, "mean_charge": -0.74, "in_the_perfect_crystal": -0.67}]}}}, "second_code": {"method": "Our DFT code repeated the stable states in r²SCAN+rVV10 as single points on VASP's structures and spins, with its own PAW files and its own energies of the elements. It then searched each for a lower electronic state, with the spin free and the atoms held. The structures, the band edges, any change in a larger supercell and any hydrogen-like estimate are taken from the first calculation, so those aren't checked.", "formation_energy_from_the_elements_in_mid_gap": {"VASP_eV": -1.17, "dft_eV": -1.2, "difference_as_percent": -2.4}, "search_by_charge": {"+1": "It found no state more than 0.05 eV lower.", "−1": "It found no state more than 0.05 eV lower."}}}, "HSE06": {"method": {"name": "HSE06 supercell at one k-point, with the atoms relaxed from where r²SCAN+rVV10 left them after a search in PBEsol, and corrected for its size, with r²SCAN+rVV10's changes of energy in a larger supercell of 120 atoms at four k-points", "program": "Our DFT code, after the semilocal runs in VASP 6.6.1, with our own scripts for the search, the relaxations and the size correction", "known_error": "As it's run here, against 9 measured levels of interstitials (all in Si or Ge), this method was 0.13 eV off on average, or 12% of the gap (28% at worst), where guessing mid-gap is 26% off. Any that it didn't find in the gap (2) count as at its edge. That missed our pass mark, since it lacked over a fifth of the levels. It gave no value for 1 more. The tests of the method as it's run here weren't blind: the calculation, and our rules for which values count, were refined after results on those cases had been seen, though nothing was fitted to them."}, "values": {"host_band_gap_eV": 1.44, "stable_charges": [1], "further_charges_may_be_stable": true, "transition_levels": []}}, "DD-RSH-CAM": {"method": {"name": "DD-RSH-CAM supercell at one k-point, with the atoms relaxed from where r²SCAN+rVV10 left them after a search in PBEsol, and corrected for its size, with r²SCAN+rVV10's changes of energy in a larger supercell of 120 atoms at four k-points", "program": "Our DFT code, after the semilocal runs in VASP 6.6.1, with our own scripts for the search, the relaxations and the size correction", "known_error": "As it's run here, against 9 measured levels of interstitials (all in Si or Ge), this method was 0.23 eV off on average, or 20% of the gap (54% at worst), and mostly too high, where guessing mid-gap is 26% off. Any that it didn't find in the gap (2) count as at its edge. That missed our pass mark, since it lacked over a fifth of the levels. It gave no value for 1 more. The tests of the method as it's run here weren't blind: the calculation, and our rules for which values count, were refined after results on those cases had been seen, though nothing was fitted to them."}, "values": {"host_band_gap_eV": 1.37, "stable_charges": [1], "further_charges_may_be_stable": true, "transition_levels": []}}}, "formation_energy_from_the_elements_in_mid_gap": {"about": "The guest comes from its element at 0 K, and any atom that it replaces returns to its own, so no compound limits their chemical potentials. The Fermi level is in the middle of HSE06's gap, and each method has its own lowest charge there. The elements have r²SCAN's structures and magnetic orders in each method, but for weak moments and moves worth under 0.05 eV, and any change that r²SCAN found in a larger supercell is added in each. Unless it's noted otherwise, the r²SCAN and rev-vdW-DF2 values are VASP's, shifted by our DFT code's difference from it on single points in r²SCAN. The HSE06 value comes from the same code and supercells as its levels, with no dispersion forces. The rev-vdW-DF2 value comes from single points in VASP on r²SCAN's structures and spins, at each charge within 0.5 eV of the lowest in r²SCAN. HSE06's and rev-vdW-DF2's formation energies haven't been checked against measurements.", "r²SCAN+rVV10": {"program": "VASP, shifted towards our DFT code", "charge": 1, "energy_eV": -1.2}, "HSE06": {"program": "our DFT code", "charge": 1, "energy_eV": -0.85, "by_charge_with_fermi_level_at_valence_band_top_eV": {"+1": -1.57}}, "rev-vdW-DF2": {"program": "VASP, shifted towards our DFT code", "charge": 1, "energy_eV": -0.91}, "agreement": {"on_the_sign": "they agree", "spread_eV": 0.35, "spread_as_percent_of_the_mean_size": 35}}, "explaining_quantities": {"about": "These are for the first supercell, and the charges that came out stable, except those whose energy is only an estimate. Each functional relaxes from the last one's structure, and stops once it's predicted to gain under 8 meV more (16 in r²SCAN, after its first step), so distances may be a few hundredths of an Å off its own minimum, or still the last one's. One k-point can split bonds that should be equal, by as much as 6% for a soft centre in a narrow gap, and so a splitting of that size doesn't show a real distortion. A guest's move off its site may be false too. Orbitals are Kohn–Sham ones at the supercell's one k-point, which misses the band edges, and count from that functional's own valence-band top with no correction for the cell's charge, so they aren't transition levels. The nearest atoms needn't all be bonded.", "host_band_edges_on_r²SCAN+rVV10's_structure_with_the_mean_potentials_aligned": {"r²SCAN+rVV10": {"valence_band_top_eV": 0.0, "conduction_band_bottom_eV": 1.09}, "HSE06": {"valence_band_top_eV": -0.21, "conduction_band_bottom_eV": 1.21}}, "host_static_permittivity_in_r²SCAN_principal_values": [12.8, 101.4, 108.6], "r²SCAN+rVV10": {"moments_and_shares": "within VASP's atomic spheres", "by_charge": {"+1": {"nearest_atoms_Å": {"Se": [3.05, 3.09, 3.12, 3.33], "Sb": [3.15, 3.17, 3.22]}, "largest_move_of_a_host_atom_Å": 0.37, "the_cell's_moment_μB": 0, "highest_filled_orbital": {"eV": -0.09, "percent_on_the_guest": 0}, "lowest_empty_orbital": {"eV": 1.32, "percent_on_the_guest": 0}}, "-1": {"is_settled": false, "nearest_atoms_Å": {"Se": [3.07, 3.08, 3.1, 3.33], "Sb": [3.15, 3.24, 3.36]}, "largest_move_of_a_host_atom_Å": 0.71, "the_cell's_moment_μB": 0, "highest_filled_orbital": {"eV": 0.46, "percent_on_the_guest": 1}, "lowest_empty_orbital": {"eV": 1.31, "percent_on_the_guest": 0}}}}, "HSE06": {"moments_and_shares": "Hirshfeld's and Voronoi's, in our DFT code", "by_charge": {"+1": {"nearest_atoms_Å": {"Se": [3.07, 3.11, 3.14, 3.34], "Sb": [3.17, 3.18, 3.26]}, "largest_move_of_a_host_atom_Å": 0.36, "the_cell's_moment_μB": 0, "highest_filled_orbital": {"eV": -0.1, "percent_on_the_guest": 0}, "lowest_empty_orbital": {"eV": 1.77, "percent_on_the_guest": 1}}, "-1": {"is_settled": false, "nearest_atoms_Å": {"Se": [3.02, 3.09, 3.09, 3.11, 3.33], "Sb": [3.17, 3.27, 3.41]}, "largest_move_of_a_host_atom_Å": 0.73, "the_cell's_moment_μB": 0, "highest_filled_orbital": {"eV": 0.5, "percent_on_the_guest": 1}, "lowest_empty_orbital": {"eV": 1.72, "percent_on_the_guest": 0}}}}, "DD-RSH-CAM": {"moments_and_shares": "Hirshfeld's and Voronoi's, in our DFT code", "by_charge": {"+1": {"nearest_atoms_Å": {"Se": [3.07, 3.11, 3.13, 3.34], "Sb": [3.17, 3.18, 3.26]}, "largest_move_of_a_host_atom_Å": 0.37, "the_cell's_moment_μB": 0, "highest_filled_orbital": {"eV": -0.1, "percent_on_the_guest": 0}, "lowest_empty_orbital": {"eV": 1.68, "percent_on_the_guest": 1}}, "-1": {"is_settled": false, "nearest_atoms_Å": {"Se": [3.02, 3.09, 3.09, 3.11, 3.33], "Sb": [3.17, 3.27, 3.39]}, "largest_move_of_a_host_atom_Å": 0.72, "the_cell's_moment_μB": 0, "highest_filled_orbital": {"eV": 0.5, "percent_on_the_guest": 1}, "lowest_empty_orbital": {"eV": 1.65, "percent_on_the_guest": 0}}}}}, "structure": {"host": {"relaxed_in": "r²SCAN+rVV10", "relaxed_by": "our DFT code", "cell": {"a": 12.011, "b": 3.989, "c": 11.609}, "sites": [["Sb", "4c", 0.0304, 0.25, 0.171], ["Sb", "4c", 0.3552, 0.25, 0.9615], ["Se", "4c", 0.0531, 0.25, 0.6286], ["Se", "4c", 0.2104, 0.25, 0.3061], ["Se", "4c", 0.3721, 0.25, 0.5542]], "starting_structure": "a measured one from the Crystallography Open Database"}, "defect_in_r²SCAN+rVV10": {"supercell_vectors_Å": [[0.0, 0.0, -11.609], [0.0, -11.966, 0.0], [-12.011, 0.0, 0.0]], "the_16_nearest_atoms_from_the_guest_by_charge_Å": {"+1": [["Se", -2.07, -2.1, -0.61], ["Se", -2.07, 2.1, -0.6], ["Se", 1.12, 0.0, -2.84], ["Se", 0.0, 2.0, 2.35], ["Se", -0.01, -2.05, 2.34], ["Sb", 2.31, -2.09, -0.48], ["Sb", 2.29, 2.14, -0.48], ["Sb", -2.96, 0.01, 1.28], ["Se", 3.18, 0.03, 1.01], ["Sb", 1.22, -0.03, 3.64], ["Se", -2.85, -0.03, -3.48], ["Se", 1.08, -3.97, -2.66], ["Se", 1.09, 3.98, -2.66], ["Sb", -2.72, -4.02, 1.18], ["Sb", -2.72, 4.03, 1.19], ["Sb", -0.08, -2.0, -4.6]], "-1, not settled": [["Se", 0.83, -0.04, 2.89], ["Se", -2.14, 2.04, 0.53], ["Se", -2.15, -2.13, 0.51], ["Se", -0.07, 1.97, -2.36], ["Se", -0.07, -2.16, -2.22], ["Sb", 2.15, -2.3, 0.2], ["Sb", 1.93, 2.58, 0.37], ["Se", 3.11, -0.3, -1.14], ["Sb", -3.05, -0.13, -1.41], ["Sb", 1.15, -0.12, -3.59], ["Se", -2.97, -0.02, 3.38], ["Se", 3.96, 2.05, 1.98], ["Se", 0.76, 3.86, 3.02], ["Sb", -2.78, 3.95, -1.26], ["Sb", 3.22, -0.13, 3.81], ["Se", 0.82, -4.12, 2.71]]}}}, "notes": {"on all the methods": ["Charges from +1 to −1 were calculated, in a supercell of 60 atoms whose images lie 11.6 Å apart. There, at one mean-value k-point, away from Γ, VASP relaxed 72 defect structures with PBEsol, and then, with r²SCAN+rVV10, the best at each charge that the defect held. A relaxation stops, often at its first step in the second functional, once it is predicted to gain under 4 meV more in the first or 8 meV in the second (16 after its first step), and that gain is counted. One that runs out of steps may have up to 50 meV left. The size correction (after Kumagai and Oba) uses a static permittivity of 13 to 109 by axis. Of the structures in PBEsol, 48 began from random places, at charges of +1 and −1, and eight of these came to no usable end. An earlier best structure at each such charge was also relaxed further in PBEsol, towards a tolerance of 0.2 meV. Where PBEsol left other forms near the best there, the lowest few were relaxed in r²SCAN+rVV10 too. That stage, with its finds carried to nearby charges, lowered the first supercell's own state by 0.10 eV at −1. Since the first supercell's size can decide between close structures, one more of them, at a charge of +1, was relaxed in r²SCAN+rVV10 in a larger one too. No clearly lower state came of that.", "At a charge of −1 at least one starting structure didn't settle, or moved atoms too far out for this cell, and is left out. At a charge of −1 the defect has more electrons than its kind usually holds. The extra electrons may be trapped on the host's atoms beside it, and no run shows whether they would be lower if trapped far away.", "Only its likeliest places and some random ones were calculated, so a lower one may have been missed.", "A guest that takes a host atom's site, and leaves that atom between the others, can count as this defect too, but the search often misses such forms. The values aren't compared with those of the two as separate defects, which may cost less.", "Only the nearest neighbours are listed, so longer bonds may be left out.", "Every value leaves out spin–orbit coupling, which in r²SCAN+rVV10 narrows the host's gap by 0.09 eV (8%).", "The host was relaxed with its symmetry kept. On a coarser k-mesh that both codes took, VASP's gap with the supercell's PAW files differs from our DFT code's in HSE06 by −0.030 eV (−2.1%), and in DD-RSH-CAM by −0.054 eV (−4.0%). The conduction-band bottom is set by our DFT code's gap, so depths below it from VASP's cells would change by as much against VASP's own.", "DD-RSH-CAM's share of exact exchange comes from the electronic permittivity in r²SCAN, and wasn't made self-consistent. Fitted to the screening in the random-phase approximation on r²SCAN's bands, its inverse range is 1.19 Å⁻¹.", "The search can still miss a lower structure. In 91 settled defects of a random sample, twelve further random starting structures at each charge that they held lowered the least energy at some Fermi level by over 0.1 eV in 11, in r²SCAN's first supercell. The median of those falls was 0.4 eV (17% of the gap), and the largest 1.9 eV. Counting unstable charges too, 27 of 424 states fell by over 0.1 eV. This record's search had one more round than was tested there, and how often that still misses a structure wasn't measured.", "At a charge of −1, the search's last stage replaced its earlier state, for a gain of under 0.5 eV. That earlier state could still be the lower in a larger supercell or a hybrid.", "To scale any error here, 0.1 eV is 7.1% of this crystal's gap in HSE06. The tests and other runs of ours that the methods' notes cite mostly used earlier builds of the programs."], "on r²SCAN+rVV10": ["Aligned by the mean electrostatic potential, HSE06's valence-band top lies 0.21 eV below r²SCAN+rVV10's, and its conduction-band bottom 0.12 eV above r²SCAN+rVV10's, whose gap is 1.09 eV with the supercell's settings. Unless it is said below, a deep level stays put while those edges move, so its depth changes by that edge's shift.", "With r²SCAN+rVV10, VASP also relaxed the states that are stable or nearly so in a larger supercell, of 120 atoms whose images lie 16.7 Å apart, and corrected them likewise. That changed their energies by 0.00 eV at +1 and −0.02 eV at −1. In that cell they and the perfect crystal were last relaxed with four k-points in place of one, which by itself changed their energies by up to 0.02 eV. The results include those changes, while the structures are the first cell's. Any other charge takes the change of the nearest one that was repeated. Counting from the valence-band top, the first cell alone gave (+1/−1) at 1.27 eV. Not all of that is settled.", "From its element at 0 K, whatever else that would form, it costs 2.32 eV less.", "A charge more negative than 0 would be unusual for this defect, and isn't counted. Whether a charge more negative than +1 is stable isn't known, since that turns on an energy that this method can't give.", "These numbers aren't settled, and are only for information. With the Fermi level at the valence-band top, the formation energy came out at 2.95 eV at a charge of −1. Counted from the valence-band top, the runs put the level (+1/−1) at 1.26 eV.", "The supercell's shape and volume were held, and the strain around this K reaches its images, so the formation energies may be too high or too low.", "The chemical potentials rest on energies at 0 K in r²SCAN+rVV10, by our DFT code, of the elements, the host and any competing phases, each relaxed within its symmetry and searched for lower magnetic states in small cells. Those phases were picked from lists of known and predicted crystals by earlier calculations and learned potentials' estimates, so one may have been missed. Unmeasured cells that seem to be only the host with a little of the guest weren't counted.", "The potentials depend on a compound of which our lists have no measured structure. If it isn't really so stable, the defect would usually cost less."], "on HSE06": ["Our DFT code then relaxed the perfect cell and two of the defect's structures in HSE06, on the same lattice but without dispersion forces. The perfect cell's atoms moved by up to 0.03 Å, which gained 0.14 eV, and the defect's structures were given the same moves beforehand. The valence-band top and the gap of 1.44 eV are HSE06's by our DFT code for the crystal's own cell, whose atoms were relaxed likewise, but on a k-mesh and with its symmetry kept. That widened the gap by 0.03 eV.", "The study in r²SCAN has these doubts. A charge more negative than 0 would be unusual for this defect, and isn't counted. Whether a charge more negative than +1 is stable isn't known, since that turns on an energy that this method can't give. The hybrid started only from its structures, so a level beside a charge of −1 isn't settled here either.", "At each structure's end our DFT code searched for a lower electronic state, with the net spin free. The atoms were held in that search, so it can miss a state that is lower only once they have moved. For the states that count it found none more than 0.03 eV lower.", "With r²SCAN+rVV10, VASP also relaxed the states that are stable or nearly so in a larger supercell, of 120 atoms whose images lie 16.7 Å apart, and corrected them likewise. That changed their energies by 0.00 eV at +1 and −0.02 eV at −1. In that cell they and the perfect crystal were last relaxed with four k-points in place of one, which by itself changed their energies by up to 0.02 eV. HSE06 wasn't run in that cell, and its energies at those charges are given the same changes. Any other charge takes the change of the nearest one that was repeated.", "As the Fermi level rises through the gap, the defect's charge seems to go from +1 to −1. (+1/−1) isn't settled, and came out 1.34 eV above the valence-band top and 0.10 eV below the conduction-band bottom. It takes more than one electron at once, but there the charge 0 lies 0.10 eV higher by a hydrogen-like estimate, so near that a negative U isn't shown.", "Counting from the valence-band top, the study from r²SCAN+rVV10's energies, in HSE06's gap of 1.41 eV on r²SCAN's structure, has (+1/−1) at 1.26 eV. Not all of that study's levels are settled.", "The defect's own relaxation in HSE06 gained 0.01 eV at +1 and 0.03 eV at −1."], "on DD-RSH-CAM": ["Our DFT code then relaxed the perfect cell and two of the defect's structures in DD-RSH-CAM, on the same lattice but without dispersion forces. The perfect cell's atoms moved by up to 0.03 Å, which gained 0.07 eV, and the defect's structures were given the same moves beforehand. The valence-band top and the gap of 1.37 eV are DD-RSH-CAM's by our DFT code for the crystal's own cell, whose atoms were relaxed likewise, but on a k-mesh and with its symmetry kept. That widened the gap by 0.02 eV. DD-RSH-CAM's share of exact exchange falls from 100% at short range to 7% at long range, which is the inverse of the crystal's electronic permittivity, and is half way between at 0.4 Å.", "The study in r²SCAN has these doubts. A charge more negative than 0 would be unusual for this defect, and isn't counted. Whether a charge more negative than +1 is stable isn't known, since that turns on an energy that this method can't give. The hybrid started only from its structures, so a level beside a charge of −1 isn't settled here either.", "At each structure's end our DFT code searched for a lower electronic state, with the net spin free. The atoms were held in that search, so it can miss a state that is lower only once they have moved. For the states that count it found none more than 0.03 eV lower.", "With r²SCAN+rVV10, VASP also relaxed the states that are stable or nearly so in a larger supercell, of 120 atoms whose images lie 16.7 Å apart, and corrected them likewise. That changed their energies by 0.00 eV at +1 and −0.02 eV at −1. In that cell they and the perfect crystal were last relaxed with four k-points in place of one, which by itself changed their energies by up to 0.02 eV. DD-RSH-CAM wasn't run in that cell, and its energies at those charges are given the same changes. Any other charge takes the change of the nearest one that was repeated.", "As the Fermi level rises through the gap, the defect's charge seems to go from +1 to −1. (+1/−1) isn't settled, and came out 1.29 eV above the valence-band top and 0.09 eV below the conduction-band bottom. It takes more than one electron at once, but there the charge 0 lies 0.08 eV higher by a hydrogen-like estimate, so near that a negative U isn't shown.", "Counting from the valence-band top, the study from r²SCAN+rVV10's energies, in HSE06's gap of 1.4 eV, has (+1/−1) at 1.26 eV. That puts (+1/−1) 0.15 eV below HSE06's conduction-band bottom. Not all of that study's levels are settled.", "The defect's own relaxation in DD-RSH-CAM gained 0.01 eV at +1 and 0.02 eV at −1."]}, "run_times": ["HSE06 single point, with a search for lower states, in our DFT code (60 atoms): 223 s on 8 vCPUs (AMD EPYC).", "HSE06 relaxation, with a search for lower states, in our DFT code, 3 runs (60 to 61 atoms): 258 to 1,107 s each on 8 vCPUs (AMD EPYC, Intel Xeon).", "HSE06 band edges of the host in our DFT code (20 atoms): 21 s on 16 vCPUs (AMD EPYC).", "HSE06 relaxation of the host's own cell in our DFT code (20 atoms): 90 s on 8 vCPUs (AMD EPYC).", "HSE06 band edges of the host in our DFT code (20 atoms): 42 s on 8 vCPUs (Intel Xeon).", "DD-RSH-CAM single point, with a search for lower states, in our DFT code (60 atoms): 271 s on 8 vCPUs (AMD EPYC).", "DD-RSH-CAM relaxation, with a search for lower states, in our DFT code, 3 runs (60 to 61 atoms): 269 to 686 s each on 8 vCPUs (AMD EPYC, Intel Xeon).", "DD-RSH-CAM band edges of the host in our DFT code (20 atoms): 33 s on 16 vCPUs (AMD EPYC).", "DD-RSH-CAM relaxation of the host's own cell in our DFT code (20 atoms): 147 s on 8 vCPUs (AMD EPYC).", "DD-RSH-CAM band edges of the host in our DFT code (20 atoms): 92 s on 8 vCPUs (AMD EPYC).", "HSE06 single point of a reference in our DFT code (1 atoms): 9 s on 8 vCPUs (AMD EPYC).", "r²SCAN+rVV10 single point, with a search for lower states, in our DFT code, 3 runs (60 to 61 atoms): 88 to 104 s each on 8 vCPUs (AMD EPYC, Intel Xeon).", "r²SCAN+rVV10 single point of a reference in our DFT code (1 atoms): 5 s on 8 vCPUs (AMD EPYC)."]}